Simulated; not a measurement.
{"formula": "LaAlUO6", "space_group": "P-31c", "property": "relaxed structure and formation energy", "method": {"name": "r²SCAN", "program": "dft", "known_error": "On compounds of Pa to Cm in our tests, with or without rVV10, it missed over 50 measured formation enthalpies by 0.07 to 0.08 eV per atom and 147 volumes by 2.2% on average. Its competing phases and elements may have used any of our builds. Put on one zero, their energies agreed within 0.13 meV per atom in nine of ten, but about one magnetic run in fifty ended in another state."}, "notes": ["A learned potential took the relaxation's first steps, and DFT finished it. No distortion of lower symmetry was looked for, except any that an order of spins or orbitals brings, so the crystal may be unstable against one.", "The values with spin–orbit coupling rest on a further run, with no atom moved. All the others leave it out. With Pa to Cm we haven't tested the coupling's effect on the formation energy against measurement, and it can differ much between functionals and between programs.", "The hull is built from a list of measured and predicted phases of these elements, in the same method. Most of those were relaxed by a learned potential and then loosely by DFT, which in a few left the potential's cell as it was.", "In our tests the cohesive energies of Th to Cm missed by up to 1 eV per atom.", "The formation energy is relative to double hcp La, fcc Al, α-U and O₂ molecules.", "Our list of phases has no other structure of this formula, so none was compared.", "Uranium has no stable isotope, so this crystal is radioactive.", "Where empty 5f levels set the gap, that in r²SCAN can be far narrower than a hybrid functional's, and we haven't tested it against measurement.", "With spin–orbit coupling a gap in r²SCAN is usually too narrow, so it needn't be nearer the real one than the gap without."], "values": {"formation_energy_eV_per_atom": -3.412, "energy_above_hull_meV_per_atom": 79, "cohesive_energy_eV_per_atom": 6.75, "band_gap_eV": 2.16, "gap_is_direct": true, "least_direct_gap_eV": 2.16, "density_g_per_cm3": 6.6, "volume_Å3_per_atom": 13.99, "magnetic_order": "none", "formation_energy_with_spin_orbit_eV_per_atom": -3.443, "band_gap_with_spin_orbit_eV": 1.92, "least_direct_gap_with_spin_orbit_eV": 1.97, "dimensions_of_bonding": 3, "is_polar": false, "nearest_neighbours_Å": {"Al–O": 1.93, "U–O": 2.08, "La–O": 2.46}, "neighbours": {"La": "6 O at 2.46 Å [LaO₆ octahedron, angles 86 to 94°]", "Al": "6 O at 1.93 Å [AlO₆ octahedron, angles 84 to 93°]", "U": "6 O at 2.08 Å [UO₆ octahedron, angles 77 to 95°]", "O": "1 Al at 1.93 Å, 1 U at 2.08 Å and 1 La at 2.46 Å"}, "shortest_distances_of_other_pairs_Å": {"Al–U": 3.06}, "lowest_mixture_of_other_formulas": [{"formula": "La2U3O12", "space_group": "C2/m", "share_of_atoms": 0.472, "formation_energy_eV_per_atom": -3.501, "structure_is_from": "our own calculations"}, {"formula": "Al2O3", "space_group": "R-3c", "share_of_atoms": 0.278, "formation_energy_eV_per_atom": -3.308, "structure_is_from": "the Materials Project"}, {"formula": "La2UO6", "space_group": "Immm", "share_of_atoms": 0.25, "formation_energy_eV_per_atom": -3.674, "structure_is_from": "the Materials Project"}], "energy_above_that_mixture_meV_per_atom": 79}, "structure": {"cell": {"a": 5.296, "c": 10.363}, "sites": [["La", "2b", 0, 0, 0], ["Al", "2c", "1/3", "2/3", 0.25], ["U", "2d", "2/3", "1/3", 0.25], ["O", "12i", 0.022, 0.3769, 0.1457]], "relaxed_in": "r²SCAN", "before_relaxation": {"source": "a calculated one from the Alexandria database", "space_group": "P-31c", "cell": {"a": 5.327, "c": 10.413}, "sites": [["La", "2b", 0, 0, 0], ["Al", "2c", "1/3", "2/3", 0.25], ["U", "2d", "2/3", "1/3", 0.25], ["O", "12i", 0.0209, 0.3748, 0.1453]]}}, "notes_on_the_results": {"notes": ["Through its 6 O, La shares corners with 6 Al and 6 U. Through its 6 O, Al shares edges with 3 U, and corners with 6 La. Through its 6 O, U shares edges with 3 Al, and corners with 6 La.", "No moments survive from a start with parallel spins.", "The band gap is direct, at Γ."]}, "run_times": {"relaxation_and_ground_state": ["The learned potential PET-OMat, first guess at the structure, which DFT may not use (18 atoms): 6 s on 4 vCPUs (AMD EPYC).", "r²SCAN single point, 3 runs (18 atoms): from 11 s (32 k-points) to 24 s (196 k-points) on 4 vCPUs (Intel Xeon), summing to 52 s.", "r²SCAN relaxation (18 atoms, 48 k-points, 6 steps): 73 s on 4 vCPUs (Intel Xeon).", "r²SCAN single point with band energies, 2 runs (18 atoms, 48 k-points): 13 s (bands at 3 k-points) and 22 s (bands at 35 k-points) on 4 vCPUs (Intel Xeon).", "r²SCAN+SOC single point with band energies, 2 runs (18 atoms, 32 k-points): 5 s (bands at 8 k-points) and 14 s (with a search for the band edges over many further k-points) on 16 vCPUs.", "Together these used 16 vCPU-minutes."]}}